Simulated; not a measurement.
{"material": "amorphous B₀.₆Ge₀.₄O₁.₇ on GaN", "family": "amorphous insulators on GaN and silicon carbide", "design": {"channel": "GaN", "host": "B", "guest": "Ge", "share": 0.4, "nitrogen": 0}, "what": "one cell of amorphous B₀.₆Ge₀.₄O₁.₇", "formula": "B28Ge19O80", "method": "Quenched from the melt with the learned potential PET-MAD, which also gave the vibrations, and relaxed with its cell in r²SCAN (our DFT code). The gap with vibrations is from one snapshot, so its difference from the gap at rest is noisy. A gap is at Γ. It passes over one filled level for every 20 anions, and up to as many empty ones that are spread over fewer than ten atoms. The optical permittivity is from r²SCAN in VASP.", "check_against_measurements": {"summary": "Barriers for holes were compared with 18 photoemission values from three groups, mostly of simple oxides on GaN. A change of insulator within one group's values was 0.63 eV off, against 1.03 eV for predicting no change, but among the metal oxides alone it was hardly better than predicting no change. Barriers for electrons failed the same check (1.6 eV off, no better than no change), and oxynitrides, the interface's own dipole and the other properties are unchecked.", "properties": {"barrier for holes": {"bar": "missed, with an error in a change of 0.63 eV, where 0.5 was allowed and predicting no change gives 1.03", "least_change_taken_as_resolved": "0.65 eV"}}, "failed": {"barrier for electrons": "an error in a change of 1.63 eV, against a bar of 0.50 and 1.60 for predicting no change"}}, "known_limit": "Against 12 measured cases on GaN and SiC, ten of this method's conduction edges were within about 0.8 eV, as often high as low. MgO's was about 3 eV too low, and that of an oxide of Al and Ti 1.5 eV too high. So a change in the barrier for electrons between insulators was no better than predicting none.", "caveats": ["By our own rule, a cell is partly crystallised if its cations' strongest Bragg peak is over half a perfect crystal's. Glassy ones have 0.15 to 0.4 of it, and some lie between.", "The hybrid's gaps of these glasses can miss those of real films by about 2 eV either way. Silica's is 9.9 eV against a measured 8.9 (Afanas'ev and Stesmans, 2000), and MgO's barriers on GaN are 2.3 eV for holes and 0.1 for electrons, against a measured 1.2 and 2.8 (Supardan and colleagues, 2019)."], "quench_ps": 14.7, "partly_crystallised": false, "density_g_cm3": 2.747, "optical_permittivity_zz": 2.338, "gap_ev": {"r2scan": 4.584, "hse06": 5.848, "dielectric_dependent_pbe0": 8.555, "dielectric_dependent_pbe0_with_vibrations": 8.138}, "cations": {"B": {"anions_around": 3.036, "median_bond_angstrom": 1.371}, "Ge": {"anions_around": 4.0, "median_bond_angstrom": 1.745}}, "largest_force_left_ev_angstrom": 0.021, "structure_from_learned_potential": {"lattice_angstrom": [[12.155, 0.0, 0.0], [0.0, 12.155, 0.0], [0.0, 0.0, 12.155]], "sites_fractional": [["B", 0.3358, 0.6958, 0.5052], ["O", 0.6008, 0.5403, 0.1026], ["O", 0.3739, 0.7178, 0.4051], ["Ge", 0.0066, 0.8281, 0.7047], ["Ge", 0.817, 0.903, 0.2002], ["B", 0.6803, 0.2235, 0.478], ["O", 0.5757, 0.4052, 0.2426], ["B", 0.4179, 0.6734, 0.3103], ["O", 0.7226, 0.1213, 0.4799], ["O", 0.5113, 0.8059, 0.6941], ["O", 0.8964, 0.9915, 0.5224], ["O", 0.7402, 0.6796, 0.9262], ["Ge", 0.4712, 0.3057, 0.4921], ["O", 0.1741, 0.7904, 0.0303], ["B", 0.5946, 0.4775, 0.0097], ["O", 0.2183, 0.2615, 0.3885], ["B", 0.5214, 0.5992, 0.8547], ["O", 0.1179, 0.046, 0.2104], ["O", 0.1666, 0.6016, 0.3377], ["O", 0.3052, 0.4877, 0.4726], ["O", 0.6438, 0.8503, 0.8928], ["B", 0.8239, 0.3343, 0.3846], ["O", 0.563, 0.9725, 0.3969], ["O", 0.7264, 0.9641, 0.296], ["O", 0.2444, 0.735, 0.5486], ["O", 0.15, 0.2409, 0.2022], ["O", 0.4073, 0.3004, 0.8579], ["O", 0.5369, 0.5126, 0.9209], ["Ge", 0.3625, 0.0344, 0.9458], ["B", 0.9868, 0.0588, 0.5233], ["O", 0.0416, 0.0722, 0.4253], ["O", 0.7397, 0.2243, 0.9447], ["Ge", 0.7821, 0.6527, 0.2912], ["Ge", 0.5141, 0.8246, 0.8407], ["Ge", 0.0543, 0.9767, 0.3182], ["O", 0.9402, 0.9048, 0.274], ["B", 0.258, 0.8627, 0.0427], ["B", 0.9062, 0.4649, 0.2385], ["O", 0.0665, 0.1967, 0.8263], ["O", 0.4817, 0.7385, 0.2482], ["B", 0.6161, 0.5032, 0.2072], ["O", 0.1417, 0.8703, 0.3668], ["O", 0.4498, 0.1053, 0.0385], ["B", 0.6621, 0.3027, 0.9281], ["Ge", 0.876, 0.6044, 0.6734], ["B", 0.5757, 0.0921, 0.7139], ["O", 0.2306, 0.3098, 0.9351], ["O", 0.4716, 0.6946, 0.8891], ["B", 0.3431, 0.0468, 0.3064], ["O", 0.8715, 0.0402, 0.9047], ["B", 0.5006, 0.2531, 0.8156], ["O", 0.6742, 0.0723, 0.7639], ["Ge", 0.1248, 0.7914, 0.4836], ["O", 0.2493, 0.9675, 0.0026], ["O", 0.2979, 0.1372, 0.8715], ["O", 0.7293, 0.9044, 0.5643], ["O", 0.3479, 0.9352, 0.2989], ["O", 0.0805, 0.8749, 0.5898], ["O", 0.7986, 0.9681, 0.0764], ["B", 0.3959, 0.5106, 0.532], ["O", 0.9929, 0.6853, 0.6884], ["B", 0.7207, 0.6835, 0.5212], ["O", 0.9799, 0.9205, 0.0233], ["O", 0.6063, 0.6788, 0.5143], ["O", 0.9082, 0.3085, 0.4557], ["B", 0.6156, 0.9591, 0.2966], ["B", 0.2934, 0.1952, 0.4389], ["O", 0.8756, 0.8854, 0.6883], ["Ge", 0.7824, 0.1299, 0.8432], ["B", 0.8362, 0.9293, 0.5927], ["O", 0.5562, 0.9425, 0.2007], ["O", 0.4942, 0.1593, 0.7547], ["O", 0.8696, 0.5021, 0.022], ["O", 0.7195, 0.3012, 0.4076], ["O", 0.8493, 0.2082, 0.7392], ["O", 0.3575, 0.8305, 0.0897], ["O", 0.6, 0.3013, 0.8336], ["O", 0.7804, 0.7613, 0.1987], ["O", 0.0238, 0.1137, 0.6135], ["O", 0.9754, 0.4213, 0.1606], ["O", 0.0326, 0.3407, 0.6487], ["O", 0.5906, 0.2485, 0.5423], ["O", 0.4772, 0.4397, 0.5524], ["O", 0.7858, 0.6923, 0.4313], ["B", 0.0869, 0.5836, 0.417], ["O", 0.9912, 0.6803, 0.9558], ["Ge", 0.9765, 0.4062, 0.5356], ["Ge", 0.6412, 0.0062, 0.5147], ["Ge", 0.2736, 0.5063, 0.3311], ["O", 0.3674, 0.1136, 0.2183], ["O", 0.4336, 0.9394, 0.864], ["O", 0.0409, 0.674, 0.4649], ["Ge", 0.0478, 0.8142, 0.9595], ["Ge", 0.4331, 0.8672, 0.2058], ["O", 0.838, 0.394, 0.2924], ["O", 0.4037, 0.6215, 0.5741], ["O", 0.0679, 0.4764, 0.447], ["O", 0.8778, 0.5022, 0.5736], ["O", 0.505, 0.2418, 0.1631], ["O", 0.8351, 0.8465, 0.9217], ["O", 0.463, 0.2898, 0.3484], ["O", 0.8607, 0.542, 0.8002], ["O", 0.7589, 0.6775, 0.628], ["B", 0.3116, 0.2486, 0.8866], ["B", 0.1154, 0.1445, 0.1554], ["O", 0.5543, 0.5818, 0.7455], ["O", 0.2461, 0.3949, 0.2499], ["Ge", 0.0959, 0.2576, 0.9524], ["O", 0.65, 0.3803, 0.0082], ["B", 0.9538, 0.431, 0.0501], ["O", 0.3517, 0.2362, 0.5282], ["B", 0.4407, 0.1513, 0.1416], ["B", 0.5158, 0.3131, 0.2504], ["Ge", 0.8689, 0.6103, 0.9281], ["B", 0.2037, 0.2943, 0.2821], ["O", 0.6678, 0.5667, 0.2844], ["O", 0.0086, 0.371, 0.9728], ["O", 0.083, 0.1502, 0.0484], ["O", 0.0808, 0.8532, 0.8222], ["O", 0.5479, 0.0374, 0.6185], ["B", 0.7394, 0.7933, 0.9145], ["O", 0.312, 0.09, 0.4049], ["Ge", 0.5391, 0.6766, 0.641], ["O", 0.3912, 0.5694, 0.2773], ["Ge", 0.9891, 0.2146, 0.7092], ["B", 0.8694, 0.9473, 0.9807], ["O", 0.9016, 0.5754, 0.2603]]}, "structure_after_r2scan": {"lattice_angstrom": [[12.503, -0.013, -0.393], [-0.013, 12.089, -0.185], [-0.393, -0.185, 11.864]], "sites_fractional": [["B", 0.3311, 0.6981, 0.4959], ["O", 0.5823, 0.5424, 0.102], ["O", 0.3496, 0.7138, 0.3888], ["Ge", 0.0113, 0.8293, 0.7045], ["Ge", 0.8146, 0.9002, 0.2014], ["B", 0.6779, 0.2315, 0.4843], ["O", 0.5522, 0.4187, 0.2506], ["B", 0.3916, 0.6672, 0.2938], ["O", 0.7225, 0.1302, 0.4895], ["O", 0.5174, 0.8118, 0.6881], ["O", 0.8989, 0.9948, 0.5162], ["O", 0.7503, 0.6792, 0.9276], ["Ge", 0.4738, 0.3087, 0.497], ["O", 0.1745, 0.7966, 0.0425], ["B", 0.5986, 0.4804, 0.0075], ["O", 0.2201, 0.2672, 0.4096], ["B", 0.538, 0.5993, 0.8419], ["O", 0.1142, 0.0267, 0.202], ["O", 0.1493, 0.5885, 0.3307], ["O", 0.3065, 0.4889, 0.4622], ["O", 0.6495, 0.8485, 0.8976], ["B", 0.8098, 0.3337, 0.3814], ["O", 0.571, 0.9734, 0.3938], ["O", 0.7285, 0.9642, 0.2956], ["O", 0.2478, 0.7343, 0.549], ["O", 0.1087, 0.2188, 0.245], ["O", 0.4184, 0.2939, 0.8771], ["O", 0.5594, 0.51, 0.9036], ["Ge", 0.3623, 0.0279, 0.9361], ["B", 0.9903, 0.058, 0.5207], ["O", 0.047, 0.064, 0.426], ["O", 0.7642, 0.2427, 0.9483], ["Ge", 0.7753, 0.6543, 0.2882], ["Ge", 0.5215, 0.8241, 0.8391], ["Ge", 0.0561, 0.9665, 0.3153], ["O", 0.9379, 0.8957, 0.2788], ["B", 0.2595, 0.8644, 0.0332], ["B", 0.8891, 0.459, 0.2386], ["O", 0.0688, 0.2021, 0.833], ["O", 0.4631, 0.7271, 0.2417], ["B", 0.6004, 0.5091, 0.2104], ["O", 0.1423, 0.86, 0.3647], ["O", 0.4458, 0.0946, 0.0427], ["B", 0.6764, 0.3084, 0.9377], ["Ge", 0.8755, 0.6078, 0.667], ["B", 0.5795, 0.0933, 0.7201], ["O", 0.2446, 0.31, 0.9418], ["O", 0.485, 0.6911, 0.8804], ["B", 0.3437, 0.0487, 0.3044], ["O", 0.877, 0.046, 0.9133], ["B", 0.5056, 0.2455, 0.8313], ["O", 0.6786, 0.0784, 0.772], ["Ge", 0.1255, 0.7851, 0.4841], ["O", 0.2485, 0.9599, 0.9754], ["O", 0.3011, 0.1364, 0.8651], ["O", 0.7365, 0.9131, 0.5653], ["O", 0.3552, 0.9367, 0.2947], ["O", 0.0834, 0.8713, 0.5913], ["O", 0.802, 0.9679, 0.0767], ["B", 0.3976, 0.5156, 0.5229], ["O", 0.9915, 0.6864, 0.6881], ["B", 0.7206, 0.6937, 0.5164], ["O", 0.9802, 0.9218, 0.0316], ["O", 0.609, 0.691, 0.5031], ["O", 0.8974, 0.305, 0.4509], ["B", 0.621, 0.9533, 0.2948], ["B", 0.2966, 0.1954, 0.4484], ["O", 0.8877, 0.8938, 0.6864], ["Ge", 0.7918, 0.1371, 0.8478], ["B", 0.8437, 0.9363, 0.5893], ["O", 0.5598, 0.924, 0.1974], ["O", 0.4965, 0.1512, 0.7653], ["O", 0.883, 0.4994, 0.0157], ["O", 0.7093, 0.3062, 0.4092], ["O", 0.8535, 0.2041, 0.7376], ["O", 0.3626, 0.8387, 0.075], ["O", 0.6045, 0.2922, 0.8469], ["O", 0.7728, 0.7594, 0.192], ["O", 0.0277, 0.1182, 0.6139], ["O", 0.9616, 0.411, 0.1706], ["O", 0.0219, 0.3461, 0.6545], ["O", 0.5943, 0.2573, 0.5502], ["O", 0.4772, 0.4468, 0.5518], ["O", 0.7849, 0.704, 0.4297], ["B", 0.0797, 0.5736, 0.4146], ["O", 0.995, 0.6827, 0.9613], ["Ge", 0.9694, 0.4055, 0.5324], ["Ge", 0.6466, 0.0133, 0.5186], ["Ge", 0.2563, 0.4985, 0.3194], ["O", 0.3643, 0.1186, 0.219], ["O", 0.4395, 0.9362, 0.8594], ["O", 0.0422, 0.667, 0.4659], ["Ge", 0.0492, 0.8179, 0.9669], ["Ge", 0.4341, 0.8627, 0.2031], ["O", 0.8182, 0.3928, 0.2881], ["O", 0.4103, 0.6299, 0.5601], ["O", 0.0604, 0.4671, 0.4454], ["O", 0.8755, 0.5073, 0.5594], ["O", 0.4944, 0.2468, 0.162], ["O", 0.8378, 0.8494, 0.9142], ["O", 0.4563, 0.2921, 0.3504], ["O", 0.864, 0.543, 0.7932], ["O", 0.7597, 0.6832, 0.6266], ["B", 0.321, 0.246, 0.8932], ["B", 0.1117, 0.1339, 0.1659], ["O", 0.5694, 0.5875, 0.731], ["O", 0.2185, 0.3768, 0.2486], ["Ge", 0.1133, 0.2634, 0.9612], ["O", 0.6615, 0.3883, 0.0191], ["B", 0.9616, 0.4293, 0.057], ["O", 0.3664, 0.2322, 0.5373], ["B", 0.4343, 0.1516, 0.1424], ["B", 0.5029, 0.3202, 0.2529], ["Ge", 0.8763, 0.6107, 0.9265], ["B", 0.1809, 0.2852, 0.3015], ["O", 0.6614, 0.5715, 0.2874], ["O", 0.0331, 0.3781, 0.99], ["O", 0.1164, 0.1539, 0.0545], ["O", 0.0828, 0.8548, 0.8304], ["O", 0.553, 0.041, 0.6173], ["B", 0.7455, 0.793, 0.9139], ["O", 0.3073, 0.0912, 0.4022], ["Ge", 0.5457, 0.6841, 0.6289], ["O", 0.3584, 0.5649, 0.2533], ["Ge", 0.9882, 0.2174, 0.7115], ["B", 0.8726, 0.9488, 0.983], ["O", 0.8867, 0.5715, 0.2587]]}, "run_times": ["r²SCAN and HSE06 on the channel's crystal in our DFT code (4 atoms): 11 s on 16 vCPUs (Intel Xeon).", "melt, quench and vibrations of the glass with PET-MAD, 6 runs (127 atoms): 1,217 to 2,558 s each on 4 vCPUs (AMD EPYC, Intel Xeon).", "r²SCAN relaxation of the glass in our DFT code, 6 runs (127 atoms): 387 to 857 s each on 16 vCPUs (Intel Xeon).", "levels of the glass in our DFT code, once with HSE06 and twice with dielectric-dependent PBE0, 6 runs (127 atoms): 443 to 646 s each on 16 vCPUs (Intel Xeon).", "melt and quench of the insulator on the channel with PET-MAD, 10 runs (304 atoms): 1,016 to 1,918 s each on 16 vCPUs (AMD EPYC).", "r²SCAN relaxation of the stack in our DFT code, 10 runs (394 atoms): 383 to 2,064 s each on 16 vCPUs (Intel Xeon)."]}